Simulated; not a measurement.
{"formula": "PdPtTe", "space_group": "C2/m", "property": "one free layer's structure and bands, and the energy to peel it off the crystal", "method": {"name": "r²SCAN+rVV10", "program": "dft", "known_error": "In our tests its exfoliation energies lay within the wide scatter of measurements for three crystals and 35% under the one measurement for a fourth, and of gapless layers only graphene has been compared, whose work function it put 0.3 eV too low."}, "notes": ["The layer's values leave out spin–orbit coupling.", "The shortest contact between the crystal's layers is Te–Te.", "The layer was relaxed with about 14 Å of vacuum between its images, keeping its symmetry, and wasn't tested for distortions or unstable vibrations. Its cell is converged to about 0.3% by its stress, with any steps made between relaxations in fixed cells.", "The space group and the ground state are the bulk crystal's, as are the sizes of the errors in the later notes, though their warnings about the method hold for the layer too."], "caution": "Some of these results are doubtful; see the notes after them.", "structure": {"free_layer": {"layer_group_in_its_standard_setting": "p-3m1", "cell": {"a": 4.306, "b": 4.306, "gamma": 120.0}, "columns": ["element", "x", "y", "height_Å"], "atoms": [["Pd", 0.6667, 0.3333, -0.442], ["Pd", 0.3333, 0.6667, 0.442], ["Pt", 0.0, 0.0, -1.5], ["Pt", 0.0, 0.0, 1.5], ["Te", 0.3333, 0.6667, -2.386], ["Te", 0.6667, 0.3333, 2.386]], "relaxed_in": "r²SCAN+rVV10"}, "bulk_crystal": {"cell": {"a": 7.479, "b": 4.333, "c": 8.258, "beta": 107.31}, "sites": [["Pd", "4i", 0.1488, 0, 0.4448], ["Pt", "4i", 0.4391, 0, 0.3123], ["Te", "4i", 0.2637, 0, 0.7991]], "relaxed_in": "r²SCAN+rVV10", "starting_structure": "a calculated one from the Alexandria database"}}, "values": {"exfoliation_energy_meV_per_Å2": 24.5, "exfoliation_energy_meV_per_atom": 66, "exfoliation_energy_from_a_better_stacking_meV_per_Å2": 31.5, "layer_band_gap_eV": 0.0, "layer_states_at_fermi_level_per_eV_per_atom": 0.39, "layer_work_function_eV": 4.55, "layer_magnetic_order": "none", "layer_thickness_between_outermost_nuclei_Å": 4.77, "layer_strain_when_freed_percent": {"least": -0.6, "greatest": -0.3}, "layer_spacing_in_the_crystal_Å": 7.88, "shortest_contact_between_layers_Å": 4.02}, "ground_state": {"method": "r²SCAN+rVV10", "program": "dft", "energy_above_hull_meV_per_atom": 111, "magnetic_order": "none"}, "notes_on_the_results": {"notes": ["By an estimate from runs of rigid layers, the crystal would gain 7.0 meV/Å² by sliding its layers to another stacking.", "The remaining notes are on the crystal's structure and ground state.", "The crystal's structure is within 0.1 Å of space group R-3m.", "Started from a learned potential's guess instead, DFT relaxes the crystal into another form, with space group P-3m1 and 20.55 Å³ per atom, which is 20 meV per atom lower, and which the energy above the hull doesn't count.", "Another structure of this formula, one built by analogy in space group Pnma, lies 10 meV per atom below the crystal."]}, "run_times": {"this_property": ["r²SCAN+rVV10 single point, 8 runs (6 atoms): from 9 s (169 k-points, spin-polarised, cell with vacuum) to 36 s (1,521 k-points) on 16 vCPUs, summing to 2.2 min.", "r²SCAN+rVV10 single point, 2 runs (6 atoms, 169 k-points, cell with vacuum): 8 to 11 s each on 4 vCPUs (AMD EPYC).", "r²SCAN+rVV10 relaxation in a fixed cell, 3 runs (6 atoms, 169 k-points, cell with vacuum, 5 steps): 5 to 9 s each on 16 vCPUs, summing to 22 s.", "r²SCAN+rVV10 single point with band energies (6 atoms, 169 k-points, bands at 111 k-points, cell with vacuum): 6 s on 16 vCPUs (AMD EPYC).", "Together these used 44 vCPU-minutes."]}}